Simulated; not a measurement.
{"formula": "PbReO4I", "space_group": "Pmn2_1", "property": "band gap", "method": {"name": "HSE06, without phonons or spin–orbit coupling, but for the values that name the coupling", "program": "dft", "known_error": "In our tests on 25 oxides of early transition metals to which it gave 2 to 4 eV, HSE06 missed the measured gap, mostly an edge of absorption, by 0.4 eV on average, and was usually too wide."}, "notes": ["The change that spin–orbit coupling makes to the gap is from HSE06 made self-consistent with it.", "In our tests on five halides of Tl or Pb, HSE06's gap with the coupling was 0.4 to 1.0 eV narrower than the measured one.", "Coordinates of k are in the reciprocal axes of the conventional cell."], "caution": "The crystal's structure or ground state is in some doubt; see the notes after the results.", "structure": {"cell": {"a": 5.997, "b": 9.935, "c": 4.806}, "sites": [["Pb", "2a", 0, 0.199, 0], ["Re", "2a", 0, 0.6167, -0.0366], ["O", "2a", 0, 0.4515, 0.8499], ["O", "2a", 0, 0.6153, 0.3194], ["O", "4b", 0.2399, 0.6994, 0.8524], ["I", "2a", 0, 0.9579, 0.4295]], "relaxed_in": "r²SCAN", "starting_structure": "a calculated one from the Open Quantum Materials Database"}, "values": {"band_gap_eV": 3.05, "gap_type": "direct", "valence_top_at": "zone-boundary point k = (0.5, 0, 0.5)", "conduction_bottom_at": "zone-boundary point k = (0.5, 0, 0.5)", "least_direct_gap_eV": 3.05, "band_gap_with_spin_orbit_eV": 2.45, "gap_type_with_spin_orbit": "indirect", "least_direct_gap_with_spin_orbit_eV": 2.56}, "ground_state": {"method": "r²SCAN", "program": "dft", "energy_above_hull_meV_per_atom": 19, "band_gap_eV": 2.48, "band_gap_with_spin_orbit_eV": 1.98, "magnetic_order": "none"}, "notes_on_the_results": {"notes": ["The valence bands are as high at the zone-boundary point k = (0.5, 0.5, 0.5), to within 0.01 eV.", "The remaining notes are on the crystal's structure and ground state.", "The crystal's relaxation moved far from the starting structure."]}, "run_times": {"this_property": ["HSE06 single point with band energies, 2 runs (14 atoms): 16 s (32 k-points, bands at 1 k-point) and 38 s (18 k-points, bands at 4 k-points) on 16 vCPUs (Intel Xeon).", "HSE06+SOC single point with band energies (14 atoms, 18 k-points, bands at 4 k-points): 3.7 min on 16 vCPUs (Intel Xeon).", "Together these used 73 vCPU-minutes."]}}